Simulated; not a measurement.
{"formula": "Sc5Fe2Cu", "space_group": "I4/mcm", "property": "magnetic ground state among collinear orders", "method": {"name": "r²SCAN", "program": "dft", "known_error": "On metals of V to Ni other than oxides and halides in our tests, it told rightly whether a magnet has a net moment or is an antiferromagnet in 82 of 96, made strong magnets' net moments 14% too large on average, and gave moments to 13 of 22 that have no magnetic order. Its competing phases and elements may have used any of our builds. Put on one zero, their energies agreed within 0.13 meV per atom in nine of ten, but about one magnetic run in fifty ended in another state."}, "notes": ["The moments are spins alone, and a site's is that within a sphere whose radius is about 0.4 of its atom's shortest bond.", "A label such as Sc1 counts that element's sites, in the structure's order.", "The polarisation is averaged over about 0.1 eV.", "Moments that are too large can reverse the polarisation's sign, as they do in iron.", "r²SCAN puts the magnetic metals Cr, Fe and Co too low in energy beside many of their compounds, so one that has been made can seem unstable, most of all where that element is among its competing phases.", "In our tests r²SCAN made most magnetic metals' net moments too large, a few by over half. A weak moment can be several times too large, and even a large one may not be real."], "caution": "Some of these results are doubtful; see the notes after them.", "structure": {"cell": {"a": 6.782, "c": 13.517}, "sites": [["Sc", "4c", 0, 0, 0], ["Sc", "16l", 0.1747, 0.6747, 0.145], ["Fe", "8h", 0.3837, 0.8837, 0], ["Cu", "4a", 0, 0, 0.25]], "relaxed_in": "r²SCAN", "starting_structure": "a guess, made by putting other elements into a known structure and scaling its cell"}, "values": {"magnetic_order": "ferromagnetic", "kind_of_order_is_decided_in_this_method": false, "net_moment_μB_per_formula_unit": 1.47, "magnetisation_T": 0.11, "site_moments_μB": {"Sc1": -0.29, "Sc2": -0.32, "Fe": 2.23, "Cu": -0.03}, "spin_polarisation_at_fermi_level_percent": 0, "list_of_orders": [{"order": "parallel spins", "energy_meV_per_magnetic_atom": 0}, {"order": "spins opposed in none of the Fe–Fe pairs at 2.23 Å, none at 3.85 Å and all at 6.94 Å", "energy_meV_per_magnetic_atom": 4.1}, {"order": "spins opposed in none of the Fe–Fe pairs at 2.23 Å, half at 3.85 Å and all at 6.94 Å", "energy_meV_per_magnetic_atom": 54}, {"order": "spins opposed in none of the Fe–Fe pairs at 2.23 Å, half at 3.85 Å and none at 6.94 Å", "energy_meV_per_magnetic_atom": 59}, {"order": "spins opposed in all of the Fe–Fe pairs at 2.23 Å, half at 3.85 Å and half at 6.94 Å", "energy_meV_per_magnetic_atom": 158}]}, "ground_state": {"method": "r²SCAN", "program": "dft", "energy_above_hull_meV_per_atom": 109}, "notes_on_the_results": {"notes": ["By their coarse meshes of k-points, the list's energies can be several meV off.", "The magnetic order is undecided, since the lowest states are too close to rank with confidence. One of them has opposed spins and no net moment, and the values are for another. The opposed moments on Sc are too small to count in the order's name, and over 0.5 μB they would make it ferrimagnetic.", "This is the lowest state found from 18 collinear starts. The list's distances and energies, per Fe, are from rougher runs with fewer k-points, on the structure relaxed from parallel spins. With the two compared states relaxed and with the full k-points, the best other state lies 2.7 meV per Fe higher. The list leaves out further states, from +119 up."]}}